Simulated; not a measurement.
{"formula": "BaGe2As2", "space_group": "P4_2mc", "property": "point defect", "of": {"defect": "Ba vacancy", "site": ["Ba", "2a", 0, 0, 0]}, "method": {"name": "r²SCAN+rVV10 supercell at one k-point, searched from several starting structures in PBEsol, corrected for its size, and set against HSE06's band edges", "program": "VASP 6.6.1, with our DFT code for the band edges and the permittivity, and pydefect 0.10.1 for the correction", "known_error": "This sort of defect wasn't checked systematically, but donors' levels deeper than 0.1 eV were 0.4 eV from measured ones on average, and anion vacancies' 0.6 eV; formation energies were 0.5 eV off for Schottky and Frenkel pairs, nearly all in halides, and a like calculation of neutral oxygen vacancies was 0.8 eV off."}, "notes": ["Charges from +2 to −4 were calculated, in a supercell of 60 atoms whose images lie 11.1 Å apart. There, at one mean-value k-point, away from Γ, VASP relaxed 27 defect structures with PBEsol, and then, with r²SCAN+rVV10, the best at each charge that the defect held. A relaxation stops, often at its first step in the second functional, once it is predicted to gain under 4 meV more in the first or 8 meV in the second, and that gain is counted. One that runs out of steps may have up to 50 meV left. The size correction (after Kumagai and Oba) uses a static permittivity of 17 to 21 by axis. Of two sites it is on the one that is lowest at a charge of −2, by 0.63 eV in PBEsol. Its other charges were started only there, and on another site its levels may differ.", "At the higher charges, the vacancy's holes can bond the anions around it in many ways. So further starting structures brought those anions together, or moved one towards the empty site. The most promising new structures, if any, were also relaxed in r²SCAN+rVV10, and count where it finds them clearly lower. A still lower one isn't ruled out."], "caution": "Some of these results are doubtful; see the notes after them.", "values": {"host_band_gap_eV": 0.7, "stable_charges": [0, -1, -2], "transition_levels": [{"charges": "0/-1", "above_valence_band_eV": 0.01, "below_conduction_band_eV": 0.69, "kind": "shallow acceptor"}, {"charges": "-1/-2", "above_valence_band_eV": 0.04, "below_conduction_band_eV": 0.66, "kind": "shallow acceptor"}], "formation_energy_with_fermi_level_at_valence_band_top_eV": {"0": 0.95, "-1": 0.96, "-2": 1.0}, "formation_energy_with_fermi_level_in_mid_gap_eV": 0.3, "growth_for_these_energies": {"favours_the_defect": "most", "chemical_potentials_from_elements_at_0_K_eV": {"Ba": -2.95}, "in_equilibrium_with": ["solid GeAs from the Materials Project"]}, "opposite_growth": {"chemical_potentials_from_elements_at_0_K_eV": {"Ba": -2.39}, "in_equilibrium_with": ["elemental Ge", "solid Ba₂GeAs₂ from the Materials Project"], "adds_to_formation_energy_eV": 0.56}}, "structure": {"cell": {"a": 7.815, "c": 8.663}, "sites": [["Ba", "2a", 0, 0, 0], ["Ba", "2c", 0, 0.5, 0.023], ["Ge", "4e", 0.1633, 0.5, 0.6076], ["Ge", "4e", 0.3346, 0.5, 0.3673], ["As", "8f", 0.2307, 0.2457, 0.7555]], "relaxed_in": "r²SCAN+rVV10", "starting_structure": "a measured one from the Crystallography Open Database"}, "ground_state": {"method": "r²SCAN+rVV10", "program": "our DFT code", "energy_above_hull_meV_per_atom": 0, "magnetic_order": "none"}, "notes_on_the_results": {"notes": ["Aligned by the mean electrostatic potential, HSE06's valence-band top lies 0.15 eV below r²SCAN+rVV10's, and its conduction-band bottom 0.23 eV above r²SCAN+rVV10's, whose gap is 0.32 eV with the supercell's settings. Unless it is said below, a deep level stays put while those edges move, so its depth changes by that edge's shift.", "The level (0/−1) is shallow: no deeper state of its hole was found by a search that began in PBEsol, and a hydrogen-like model with a calculated band mass of 0.27 free-electron masses binds it by under 0.01 eV. The level (−1/−2) is shallow: no deeper state of its hole was found by a search that began in PBEsol, and a hydrogen-like model with a calculated band mass of 0.27 free-electron masses binds it by roughly 0.039 eV.", "At a charge of −2, its 8 nearest As (at first 3.38 to 3.44 Å away) move by under 0.05 Å on average, and its 2 nearest Ba (at first 3.91 Å away) move about 0.3 Å inwards.", "With the Fermi level at the valence-band top, the formation energy is 3.16 eV at a charge of +2 and 2.58 eV at +1. By these runs those charges are never stable, and in a larger cell the defect may not keep them.", "With the Fermi level less than 0.20 eV below the conduction-band bottom its energy is below zero, so it would form until it had pushed the Fermi level back.", "The remaining notes are on the crystal's structure and ground state.", "In r²SCAN+rVV10, a gap as narrow as this crystal's is often half the real one, or less."]}, "run_times": {"this_property": ["Our DFT code, r²SCAN single point, 2 runs (20 atoms): 18 s (3×3×3 k-mesh) and 43 s (5×5×5 k-mesh) on 4 vCPUs (AMD EPYC).", "Our DFT code, r²SCAN single point with band energies, 2 runs (20 atoms, 48 k-points): 18 s (bands at 16 k-points) and 30 s (bands at 46 k-points) on 16 vCPUs (AMD EPYC).", "Our DFT code, r²SCAN single point with band energies (20 atoms, 32 k-points, bands at 4 k-points): 26 s on 4 vCPUs (AMD EPYC).", "Our DFT code, HSE06 single point with band energies (20 atoms, 32 k-points, bands at 1 k-point): 2.2 min on 32 vCPUs (AMD EPYC).", "Our DFT code, r²SCAN DFPT Γ-point phonons, permittivity and Born charges with their ground state (20 atoms, 5×5×5 k-mesh, further k-points of its own for the field's response): 7.5 min on 16 vCPUs (AMD EPYC).", "pydefect, finite-size charge corrections, 21 runs: 2 to 3 s each on 4 vCPUs, summing to 53 s.", "Its runs, timed or not, include those on the perfect crystal, and any on an element, but not those behind its hull of competing phases."]}}